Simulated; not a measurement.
{"formula": "Ag8Zn3In2", "space_group": "P2/m", "property": "optical response and colour of a metal", "method": {"name": "r²SCAN", "program": "dft", "known_error": "In our tests on 21 metals, its reflectance near 633 nm missed the measured one by 4 percentage points in the median, but by 19 to 28 in copper, TiN and AuAl₂, and in an earlier test by 38 in VN."}, "notes": ["The spectrum is that of independent particles, without local fields or spin–orbit coupling. The free electrons' damping isn't calculated, but taken as 0.1 eV. The transitions between bands are smeared by 0.1 eV, and their lifetimes, which would smooth peaks and dips, are left out.", "A reflectance is a flat surface's at normal incidence, and the colour is that of its mirror reflection in daylight. They and ε are means over polarisations. The film is free-standing and has that mean ε, and the sunlight is AM1.5G. The sphere is far smaller than the wavelength, and a value for a range is a mean over photon energy.", "r²SCAN puts the filled d bands of Ag too high, so any transitions from them begin too low, in a true metal by some tenths of an eV.", "The lowest plasmon is taken as the first energy at which ε₁ rises through zero with an ε₂ under 2, or under 5 if that zero is sharp. The strongest peak of energy loss can lie far higher. Over 8 eV ε₁ often grazes zero, so the plasmon can be many eV wide, and another zero could have counted. Its energy hasn't been tested against measurement."], "structure": {"cell": {"a": 9.477, "b": 2.926, "c": 9.585, "beta": 118.91}, "sites": [["Ag", "2m", 0.2082, 0, 0.3113], ["Ag", "2m", 0.3425, 0, 0.8631], ["Ag", "2n", 0.1653, 0.5, 0.5527], ["Ag", "2n", 0.2834, 0.5, 0.0879], ["Zn", "1a", 0, 0, 0], ["Zn", "2n", 0.0634, 0.5, 0.7739], ["In", "2m", 0.4665, 0, 0.6428]], "relaxed_in": "r²SCAN", "starting_structure": "a calculated one from the Alexandria database"}, "values": {"unscreened_plasma_energy_of_free_electrons_eV": 6.36, "least_unscreened_plasma_energy_over_polarisations_eV": 6.31, "polarisation_of_plasmon_and_onset": "none, as they are those of the mean ε", "lowest_plasmon_eV": 8.64, "interband_onset_eV": null, "reflectance_percent": {"450 nm": 77, "550 nm": 78, "633 nm": 79, "650 nm": 79}, "permittivity_at_633_nm": {"ε1": -20, "ε2": 14}, "interband_ε2": {"0.5 eV": 145, "0.75 eV": 75, "1 eV": 50, "1.25 eV": 35, "1.5 eV": 20, "2 eV": 14, "3 eV": 5.9, "5 eV": 3.0}, "plasmonic_quality_−ε1/ε2_at_633_nm": 1.4, "colour_CIELAB": {"L*": 91, "a*": 0, "b*": 1, "C*": 1}, "sunlight_absorbed_by_an_opaque_piece_percent": 18, "daylight_through_a_10_nm_film_percent": 25, "width_of_hyperbolic_range_eV": 0.0, "absorption_of_a_small_sphere_in_water_um2_per_um3": {"400 to 700 nm": 12, "700 to 1350 nm": 2.0}, "mean_interband_ε2_from_800_to_2500_nm": 58}, "ground_state": {"method": "r²SCAN", "program": "dft", "energy_above_hull_meV_per_atom": 74, "magnetic_order": "none"}, "notes_on_the_results": {"notes": ["The free electrons' plasma energy is 6.36 eV (6.4 at 9° from a, 6.3 along b and 6.3 nearly perpendicular to the ab plane). With the transitions between bands, the lowest plasmon lies at 8.64 eV, where the mean ε₁ rises through zero and ε₂, with the free electrons' part, is 1.8.", "The mean ε₂ of the transitions between bands is already over 1 at 0.3 eV, the lowest energy that is looked at, so no onset is given. A clear window, in which it stays under 1 just above the plasmon, is looked for only where the plasmon lies under 5 eV.", "At 633 nm, by axis, ε is −27 + 10i along b, −18 + 17i at 25° from a and −16 + 16i at 54° from c. Depending on the polarisation, the reflectance runs from 74 to 88%, a contrast of 14 points.", "The absorption of a small sphere of it in water has no strong, clear peak between 0.5 and 5 eV, but rises to 142 μm² per μm³ by 5 eV. The sphere's plasmon needs ε₁ near −3.5 and a small ε₂.", "From 7.88 eV to 8 eV, the highest that is looked at, ε₁ is negative for one polarisation and positive for another. But to count as hyperbolic it has to be larger in size than ε₂ in both, and no such range is 0.05 eV wide. Within that stretch it comes nearest at 7.96 eV, where ε is −0.29 + 1.9i perpendicular to the bc plane and 0.00 + 2.0i along b."]}, "run_times": {"this_property": ["r²SCAN single point with independent-particle optics (13 atoms, 264 k-points, 132-point k-mesh for the optics, 179 bands, k·p interpolation between the k-points): 39 s on 16 vCPUs (AMD EPYC)."]}}